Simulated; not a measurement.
{"film": "Ir", "face": "Ir(111)", "precursor": "Ir(MeCp)(cod)", "co_reactants": ["CH3OH"], "abbreviations": {"MeCpH": "1-methylcyclopentadiene, C6H8", "MeCp": "methylcyclopentadienyl, C6H7", "cod": "1,5-cyclooctadiene, C8H12"}, "about": "A calculated cycle of thermal atomic layer deposition (ALD), in growth on one face of the film itself, so it says nothing of nucleation on another material. Its values are calculated, and use a measurement only where they say so. The precursor and the process may never have been tried, and volatility wasn't calculated. * marks an adsorbed species, (g) a gas and (s) a solid. Formulas show which atoms are joined, and no multiple bonds.", "caveat": "In rev-vdW-DF2's tests of this slab with Cl, CO and an adatom, a finer k-mesh than the energies' moved an energy of adsorption by up to 0.02 eV (1.0%), a wider cell (where the site was the same) by 0.05 eV (2.3%), and more held layers by 0.06 eV (2.9%), where the percentages are of those energies' mean size.", "series": ["Thermal ALD on Ir(111) with CH3OH, in which the metal's precursor changes", "Thermal ALD on Ir(111) from Ir(MeCp)(cod), in which the co-reactant changes", "Thermal ALD from Ir(MeCp)(cod) and CH3OH, in which the film or its face changes"], "conditions": "Ir(MeCp)(cod) at 10 Pa for 2 s, then CH3OH at 100 Pa for 10 s, each followed by 5 s in vacuum.", "method": {"slab": "The slab was cut from the crystal at rev-vdW-DF2's lattice (a = 3.859 Å), and is 11.1 Å thick, with its lowest 67% of atoms held.", "dft": "Plane-wave PAW DFT in our DFT code. Each adsorbed fragment and each step was calculated alone on a slab about 11 to 14 Å wide. Learned potentials proposed poses and paths, and rev-vdW-DF2 gave the structures and the adsorbates' harmonic vibrations. r²SCAN+rVV10, optB88-vdW and RPBE are single points on those. optB88-vdW is close kin to rev-vdW-DF2, so their agreement shows little. RPBE has no dispersion, and can leave a molecule unbound on those structures, which acts as a false barrier to its landing, so its kinetics means little for bulky precursors.", "network": "The steps were listed by rule: the loss of each ligand, the scissions of small fragments, chosen transfers of H and of ligands, and the ways to volatile products. A step outside that list may be faster. A metal complex or silane that any of our cycles doses is taken only in the pose in which it lands, even where a step makes it on the face. Some have a form that is lower by 0.2 to about 2 eV, so such a step can be far too slow. A larger ligand breaks down only by the one or two routes that a rough search with the learned potential PET-MAD found easiest, and takes H in one order. That choice matters: for one Ru precursor, adding other cycles' carbon fragments cut the growth 7 to 600 times, and the precursor's own deposition thousands of times.", "rates": "Harmonic transition-state theory, on the adsorbates' own modes less a saddle's lowest, with those under 50 cm⁻¹ raised to that, and ideal gases with their full entropy. There's no tunnelling, and equivalent paths count once. Diffusion and a molecule's landing in its adsorbed state are assumed to have no barrier. An atom joins or leaves a solid, with no barrier, as a bare adatom. On a flat face a lone one usually lies well above the solid, so the last ligand may leave more easily at a real step or island. A metal atom can also do so with one of the face's O, as at a kink, and in a further run with one halogen. Either can give etching, which may or may not be real. Where DFT's layers of a compound film's own elements, or of Al or Zn, gather into islands, atoms also pass straight between those and the solids, which can speed etching as well as growth, though a step's values are a lone adatom's. Other atoms first have to leave theirs.", "simulation": "Our own mean-field rate equations, with 15 sites a nm² and nothing fitted to measurements, ran from the clean face for up to 100 cycles. Residues can go on building up for thousands, so even a growth that isn't marked as still changing may later fall, or stop. By-products never return, one with a metal, Si or B but no C or H leaves no faster than its vapour pressure in that functional allows (where it isn't also a reactant, and the calculated solids and 100 Pa of O2 can make it up; RPBE's is often many powers of ten above the others', and can give false etching), and the face keeps its structure. In a cycle, residues stay on top and block the face, and a solid that their chemical potentials favour is only noted. The precursor was also run by itself, on the steps that all its cycles on this face share, and once more with its metal's carbides, nitrides, oxides and phosphides free to grow and one atomic layer of the film within reach. Any carbon of its own can also become graphite, with no barrier, in a third such run, and in no other. In those three its own O, and its N except on a nitride, are crowded as its other fragments are. No other solid has a surface of its own, so the model can miss the growth of an oxide that ends a real window. The cycles ended sooner only where they repeated exactly, or were very slow to integrate. Any others are marked as still changing if their deposit varied by over 5% plus 0.005 atoms a nm² in the last 30, unless they swing. A swing's mean can depend on the time steps. Bare foreign adatoms that are under 1e-20 a site name no solid, unless the face also holds islands of them, or bare carbon chains.", "crowding": "A fragment's binding weakens as in DFT's layers of it, or of one with the same two or more atoms other than H, and steeply beyond the densest, which a small cell can make too sharp for a large ligand. Any other, and NH3, is raised by the layer's spreading pressure times its van der Waals footprint, and if it's volatile by at most its binding. Any attraction in DFT's layers is left out, unless single atoms gather into islands. A gas with a calculated vapour pressure counts as volatile above 1e-4 Pa, a sharp switch that can itself start or stop the growth. Only this cycle's own layers lend their curves, so another cycle on this face may crowd the same fragment differently. A molecule that may lie on top of the layer takes almost no room, so one that evaporates slowly can pile up past a layer. A metal complex's saddle is raised as its reactants are, and any other by the mean of its two sides. There are no hydrogen bonds between unlike species, so NH3 and H2O are hindered too much. In 5678 of our rev-vdW-DF2 calculations of a fragment or a saddle in a layer of another, made after this rule was chosen, the mean rise was 0.52 eV, and 0.80 eV by this rule, whose mean error was 0.50 eV (77% of the rises' mean size). 40% of those layers were of O, CO, Cl or F, and 75% on pure metals. A full layer can jam, since a step's products need their whole size in it, which can give a false lack of growth. Growth can be very sensitive to those sizes: making one residue 7% smaller cut one cycle's a hundredfold, and giving fragments that differ only in H their own sizes, in place of one, moved some onsets by over 200 K, in several functionals alike. The model also assumes that H crowds only H, that bare metal atoms crowd only each other, that a co-reactant's own O, N, halogen, Si, B, Al or Zn species crowd only each other (but for O beside a halide or oxide precursor), and that all the rest crowd each other. In DFT's layers those groups do crowd each other. The assumption stands in for a real layer's defects and for reactions on top of it, so the groups' amounts can add up to more than a real face holds. One further run has a single group. Where a layer was calculated in two cells, and its lone fragment binds more strongly in the wider one than in the narrower, that gain counts as part of the crowding here, also for the fragments that take its curve, and so isn't in the printed steps."}, "checks_against_measurements": ["This model missed our pass mark against published processes (70% of each outcome right, and temperatures within 50 K, better than guessing their median and 75% in order). So did an earlier version, whose cases guided its changes. It ran at its own doses, on flat faces, and is fitted to no case, but wasn't built blind to any. Growth counted, self-limited or not, at any temperature that the paper tried, unless one foreign solid stayed favoured. The figures are rev-vdW-DF2's. Its new cases are too few for a pass. Of 6 processes that grew the metal, it grew it in 3, but all of those are just old cases with one more dose. In 6 that grew an oxide or a nitride, it grew no metal, but nothing else either. For 7 precursors, its temperatures of decomposition were a mean 219 K from the published ones (42% of the absolute temperature; +162 K with its sign), or 120 K (23%; +40 K) if their carbon can become graphite, against 85 K for guessing their median. Many of the published ones are only upper bounds, and one is disputed. On the old cases, which are no test of the changes, it grew the metal in 19 of the 24 that did (RPBE in 4, and rev-vdW-DF2 in 2 if every adsorbate crowds every other), and wrongly in 3 of the 11 that didn't. It was off by 78 K (16%; +58 K) in 18 lowest reported temperatures of growth, against 47 K for guessing, and by 267 K (50%; +255 K) in 8 of decomposition, or 126 K (24%; +37 K) with graphite, against 86 K. Temperatures outside 50 to 650 °C count as those ends, and without graphite 9 of the 15 precursors didn't decompose below 650 °C. Most of the processes that grew the metal burn the ligands of Ru, Rh or Ir, and none confirms the model's growth from a chloride, or of a silicide or an aluminide.", "Against the tabulated enthalpies of 26 whole reactions of 12 precursors (halides, carbonyls and RuO₄), for each molecule of precursor, the mean absolute error was 1.57 eV (47% of the mean size) in rev-vdW-DF2, 1.59 (47%) in r²SCAN+rVV10, 1.94 (57%) in optB88-vdW and 1.76 (52%) in RPBE. Every one was too far uphill in every method, so the methods' spread doesn't show this error. VASP repeated three of them in all but RPBE, and was a further 0.05 to 0.36 eV uphill (2% to 13% of the error). In rev-vdW-DF2, 93 differences between them of over 0.3 eV (5.1 on average) were 15% off, and 95% had the right sign. So rev-vdW-DF2 missed our pass mark (0.5 eV and 15%). For 3 that burn two precursors' ligands, the mean absolute error was 5.53 eV (8.9% of the mean size) in rev-vdW-DF2, 4.46 (7.1%) in r²SCAN+rVV10, 5.67 (9.1%) in optB88-vdW and 4.88 (7.8%) in RPBE. So rev-vdW-DF2 missed our pass mark (the same).", "Against 15 barriers of small molecules on Ru, Rh, Ir and NiAl, derived from measurements (three are those of functionals that match molecular beams, one of them RPBE), the mean absolute error was 0.41 eV (46% of the mean size) in rev-vdW-DF2, 0.50 (55%) in r²SCAN+rVV10, 0.35 (39%) in optB88-vdW and 0.16 (18%) in RPBE. On average rev-vdW-DF2 put the 7 from the gas 0.56 eV (77%) too low, the 5 splittings on the surface 0.29 eV (31%) too low and the 3 recombinations 0.28 eV (22%) too high. In rev-vdW-DF2, 29 differences between them of over 0.2 eV (0.87 on average) were 58% off, and 86% had the right sign. So rev-vdW-DF2 missed our pass mark (0.2 eV and 25%, with differences under 50% off and 85% right in sign). RPBE met it. Trends between faces are barely tested. No measured case had a halogen, a precursor or a large ligand, or was on Mo or a silicide.", "Against 9 binding energies of H, O and small molecules on Ru, Rh and Ir, derived from measurements, the mean absolute error was 0.33 eV (29% of the mean size) in rev-vdW-DF2, 0.49 (43%) in r²SCAN+rVV10, 0.33 (29%) in optB88-vdW and 0.29 (25%) in RPBE. In rev-vdW-DF2, all of them were too strong. RPBE's error is mostly that of NH₃ and two alkanes, which it binds too weakly or not at all. In rev-vdW-DF2, 7 differences between them of over 0.2 eV (0.61 on average) were 25% off, and 100% had the right sign. So rev-vdW-DF2 missed our pass mark (0.2 eV and 25%, with differences under 50% off and 85% right in sign). Trends between faces are barely tested. No measured case had a halogen, a precursor or a large ligand, or was on Mo or a compound."], "this_network": {"fragments": 84, "steps": {"with a saddle": 111, "with no saddle on their lowest proposed path": 1, "with an estimated top": 3}, "layers": 12}, "how_steps_are_given": "Each functional's list is the reaction energy and the barrier (electronic, in eV), and log10 of the rate constant per second at 200, 300 and 400 °C. All are for the bare face, and count from reactants that lie apart, so crowding changes them. A rate is the constant times each reactant's coverage, and a landing's is for one site at its dose's pressure. The bonds and the prefactor are rev-vdW-DF2's, and the prefactor goes with the electronic barrier at 300 °C. The lists of fastest steps rank only scissions, chosen transfers and desorption, and not additions or most other reverse steps, which may be faster.", "cycle": {"simulation": "rev-vdW-DF2's at 400 °C", "outcome": "no growth of Ir, with solid C favoured", "route": "A closed route for one unit of film, which doesn't run at any useful rate. It's pieced together from the commonest steps in any of that simulation's cycles, with a preference for taking up a co-reactant and for ordinary by-products.", "net": {"reaction": "Ir(MeCp)(cod)(g) + 9/4 CH3OH(g) → Ir(s) + 7 C2H4(g) + 9/4 CO(g)", "electronic energy, and free energy at 200, 300 and 400 °C with each gas at 1 bar, in eV": {"rev-vdW-DF2": [5.24, -0.29, -1.32, -2.33], "r²SCAN+rVV10": [5.75, 0.22, -0.81, -1.82], "optB88-vdW": [4.76, -0.77, -1.8, -2.81], "RPBE": [3.35, -2.19, -3.22, -4.23]}, "agreement": "The functionals agree on the sign at 300 °C, where they differ by up to 2.41 eV, or 135% of its mean size.", "by_other_methods": {"about": "Enthalpy at 298 K, partly from measurement. The gases and the solid's free atoms are in each method, in Gaussians, with rev-vdW-DF2's vibrations. The atoms condense by their elements' measured enthalpies of sublimation (CRC Handbook, 2000), and a compound forms from its elements in rev-vdW-DF2. It has no spin–orbit coupling, whose lowering of a heavy atom would put deposition further downhill. No rate or simulation uses it. Against the tabulated enthalpies of 12 reductions of gaseous halides and oxides by H₂, the mean absolute error was 0.46 eV (20% of the mean size) in ωB97M-V, 0.55 (23%) in ωB97M(2) and 0.35 (15%) in CCSD(T). So ωB97M-V missed our pass mark (0.5 eV and 15%). On the 26 reactions by which the slabs' methods were checked, the mean absolute error was 0.72 eV (21% of the mean size) in ωB97M-V, 0.85 (25%) in ωB97M(2) and 0.32 (9.4%) in CCSD(T). On the 3 that burn ligands, the mean absolute error was 1.68 eV (2.7% of the mean size) in ωB97M-V, 1.68 (2.7%) in ωB97M(2) and 0.32 (2.1%) in CCSD(T) (on the 1 that gave a value). No scored case had Rh or Ir.", "enthalpy_at_25_°C_eV": {"CCSD(T)": 4.2, "ωB97M-V": 4.21, "ωB97M(2)": 5.09}}}, "doses": [{"dose": "Ir(MeCp)(cod)", "sum": "Ir(MeCp)(cod)(g) + 9 H* → Ir(s) + 7 C2H4(g)", "steps": [{"step": "Ir(MeCp)(cod)(g) → Ir(MeCp)(cod)*", "rev-vdW-DF2": [-1.29, 0.0, 3.6, 3.6, 3.5], "r²SCAN+rVV10": [-1.65, 0.0, 3.6, 3.6, 3.5], "optB88-vdW": [-1.37, 0.0, 3.6, 3.6, 3.5], "RPBE": [0.44, 0.44, -6.0, -5.1, -4.5]}, {"step": "Ir(MeCp)(cod)* → Ir(cyclo[CCH2CH2CHCHCH2CH2CH])(MeCp)* + H*", "note": "Its lowest proposed path had no saddle. Any further barrier is the height of a pose on that path over the lowest one.", "rev-vdW-DF2": [-2.64, 10.0, 10.4, 10.7], "r²SCAN+rVV10": [-3.0, 0.13, 12.0, 12.0, 12.1], "optB88-vdW": [-2.48, 0.55, 7.5, 8.3, 8.9], "RPBE": [-1.18, 1.57, -3.4, -0.6, 1.3], "log10_prefactor": 13.1}, {"step": "Ir(cyclo[CCH2CH2CHCHCH2CH2CH])(MeCp)* → Ir(MeCp)* + cyclo[CCH2CH2CHCHCH2CH2CH]*", "note": "Its top isn't a converged saddle, but is held where a learned potential's was.", "rev-vdW-DF2": [0.08, 1.78, -4.5, -1.2, 1.1], "r²SCAN+rVV10": [0.06, 1.84, -5.1, -1.7, 0.7], "optB88-vdW": [0.09, 1.72, -3.8, -0.7, 1.6], "RPBE": [-0.41, 1.53, -1.9, 0.9, 2.9], "log10_prefactor": 14.4}, {"step": "cyclo[CCH2CH2CHCHCH2CH2CH]* → cyclo[CCH2CH2CHCCH2CH2CH]* + H*", "rev-vdW-DF2": [-0.47, 0.14, 12.6, 12.7, 12.7], "r²SCAN+rVV10": [-0.57, 0.07, 13.0, 13.1, 13.1], "optB88-vdW": [-0.37, 0.25, 11.4, 11.7, 11.8], "RPBE": [-0.28, 0.3, 10.9, 11.2, 11.5], "bonds_at_the_saddle": "C–H 1.40 Å", "log10_prefactor": 13.9}, {"step": "cyclo[CCH2CH2CHCCH2CH2CH]* → cyclo[CCH2CH2CHCCHCH2CH]* + H*", "rev-vdW-DF2": [-0.38, 0.32, 10.5, 11.0, 11.3], "r²SCAN+rVV10": [-0.43, 0.3, 10.7, 11.1, 11.4], "optB88-vdW": [-0.33, 0.41, 9.6, 10.2, 10.7], "RPBE": [-0.3, 0.4, 9.7, 10.3, 10.7], "bonds_at_the_saddle": "C–H 1.51 Å", "log10_prefactor": 13.8}, {"step": "cyclo[CCH2CH2CHCCHCH2CH]* → cyclo[CCCH2CH2CCHCH2CH]* + H*", "rev-vdW-DF2": [-0.29, 0.32, 10.6, 11.1, 11.4], "r²SCAN+rVV10": [-0.42, 0.21, 11.7, 12.0, 12.2], "optB88-vdW": [-0.24, 0.41, 9.7, 10.3, 10.8], "RPBE": [-0.27, 0.36, 10.2, 10.8, 11.2], "bonds_at_the_saddle": "C–H 1.46 Å", "log10_prefactor": 13.9}, {"step": "cyclo[CCCH2CH2CCHCH2CH]* → cyclo[CCCH2CH2CCCH2CH]* + H*", "rev-vdW-DF2": [-0.07, 0.69, 6.9, 8.0, 8.8], "r²SCAN+rVV10": [-0.18, 0.62, 7.6, 8.6, 9.3], "optB88-vdW": [-0.02, 0.77, 6.0, 7.3, 8.2], "RPBE": [-0.04, 0.74, 6.3, 7.5, 8.4], "bonds_at_the_saddle": "C–H 1.39 Å", "log10_prefactor": 14.0}, {"step": "cyclo[CCCH2CH2CCCH2CH]* → CCH2CH2CCCH2CHC*", "rev-vdW-DF2": [-0.8, 1.03, 2.8, 4.6, 5.9], "r²SCAN+rVV10": [-0.93, 1.01, 2.9, 4.7, 6.0], "optB88-vdW": [-0.78, 1.07, 2.3, 4.3, 5.6], "RPBE": [-0.93, 1.03, 2.8, 4.6, 5.9], "bonds_at_the_saddle": "C–C 1.93 Å", "log10_prefactor": 13.6}, {"step": "CCH2CH2CCCH2CHC* → CCH2CH2CCCHCHC* + H*", "rev-vdW-DF2": [0.07, 1.09, 3.6, 5.4, 6.6], "r²SCAN+rVV10": [0.11, 1.2, 2.4, 4.3, 5.7], "optB88-vdW": [0.02, 1.11, 3.4, 5.1, 6.4], "RPBE": [0.02, 1.12, 3.2, 5.0, 6.3], "bonds_at_the_saddle": "C–H 1.46 Å", "log10_prefactor": 14.9}, {"step": "CCH2CH2CCCHCHC* → CCH2CH2C* + CCHCHC*", "rev-vdW-DF2": [-0.35, 1.54, -2.4, 0.3, 2.3], "r²SCAN+rVV10": [-0.51, 1.61, -3.2, -0.3, 1.7], "optB88-vdW": [-0.17, 1.6, -3.1, -0.3, 1.8], "RPBE": [-0.23, 1.59, -3.0, -0.1, 1.9], "bonds_at_the_saddle": "C–C 1.94 Å", "log10_prefactor": 13.9}, {"step": "Ir(MeCp)* → Ir(cyclo[C(CH2)CHCHCHCH])* + H*", "rev-vdW-DF2": [0.12, 0.96, 3.4, 4.9, 6.0], "r²SCAN+rVV10": [0.01, 1.03, 2.7, 4.4, 5.5], "optB88-vdW": [0.18, 0.98, 3.2, 4.8, 5.9], "RPBE": [0.49, 1.1, 1.9, 3.7, 5.0], "bonds_at_the_saddle": "C–H 1.94 Å", "log10_prefactor": 13.4}, {"step": "Ir(cyclo[C(CH2)CHCHCHCH])* → Ir* + cyclo[C(CH2)CHCHCHCH]*", "rev-vdW-DF2": [0.07, 1.01, 1.9, 3.5, 4.7], "r²SCAN+rVV10": [0.05, 1.06, 1.4, 3.1, 4.4], "optB88-vdW": [0.14, 1.14, 0.5, 2.4, 3.8], "RPBE": [0.63, 1.66, -5.0, -2.1, -0.1], "bonds_at_the_saddle": "Ir–C 2.20 Å", "log10_prefactor": 12.5}, {"step": "cyclo[C(CH2)CHCHCHCH]* → cyclo[C(CH)CHCHCHCH]* + H*", "rev-vdW-DF2": [0.59, 1.1, 2.6, 4.4, 5.7], "r²SCAN+rVV10": [0.54, 1.11, 2.6, 4.4, 5.7], "optB88-vdW": [0.68, 1.21, 1.4, 3.4, 4.9], "RPBE": [0.67, 1.19, 1.7, 3.7, 5.1], "bonds_at_the_saddle": "C–H 1.51 Å", "log10_prefactor": 14.1}, {"step": "cyclo[C(CH)CHCHCHCH]* → cyclo[C(C)CHCHCHCH]* + H*", "rev-vdW-DF2": [0.02, 0.63, 7.7, 8.7, 9.4], "r²SCAN+rVV10": [-0.04, 0.61, 8.0, 8.9, 9.6], "optB88-vdW": [0.08, 0.71, 6.9, 8.0, 8.8], "RPBE": [0.07, 0.69, 7.1, 8.2, 9.0], "bonds_at_the_saddle": "C–H 1.49 Å", "log10_prefactor": 14.3}, {"step": "cyclo[C(C)CHCHCHCH]* → cyclo[C(C)CCHCHCH]* + H*", "rev-vdW-DF2": [0.34, 0.98, 4.6, 6.3, 7.4], "r²SCAN+rVV10": [0.34, 1.02, 4.2, 5.9, 7.1], "optB88-vdW": [0.28, 0.96, 4.9, 6.5, 7.6], "RPBE": [0.17, 0.84, 6.1, 7.5, 8.5], "bonds_at_the_saddle": "C–H 1.47 Å", "log10_prefactor": 14.9}, {"step": "cyclo[C(C)CCHCHCH]* → CCHCHCHCC*", "rev-vdW-DF2": [-0.29, 0.95, 4.1, 5.8, 7.0], "r²SCAN+rVV10": [-0.3, 1.03, 3.2, 5.1, 6.4], "optB88-vdW": [-0.37, 0.93, 4.3, 6.0, 7.2], "RPBE": [-0.51, 0.8, 5.7, 7.1, 8.2], "bonds_at_the_saddle": "C–C 1.96 Å", "log10_prefactor": 14.2}, {"step": "CCHCHCHCC* → CCHCHCHC* + C*", "rev-vdW-DF2": [-0.56, 0.9, 4.0, 5.6, 6.7], "r²SCAN+rVV10": [-0.75, 0.92, 3.8, 5.4, 6.6], "optB88-vdW": [-0.4, 1.0, 3.0, 4.8, 6.0], "RPBE": [-0.23, 1.04, 2.5, 4.4, 5.7], "bonds_at_the_saddle": "C–C 1.92 Å", "log10_prefactor": 13.5}, {"step": "CCHCHCHC* → CHCHCHC* + C*", "rev-vdW-DF2": [0.59, 1.66, -4.9, -1.9, 0.2], "r²SCAN+rVV10": [0.45, 1.64, -4.8, -1.8, 0.3], "optB88-vdW": [0.71, 1.67, -5.1, -2.1, 0.1], "RPBE": [0.73, 1.72, -5.6, -2.5, -0.3], "bonds_at_the_saddle": "C–C 2.58 Å", "log10_prefactor": 12.6}, {"step": "CCH2CH2C* → CCH2CHC* + H*", "rev-vdW-DF2": [0.28, 0.99, 3.7, 5.4, 6.5], "r²SCAN+rVV10": [0.16, 0.93, 4.4, 5.9, 6.9], "optB88-vdW": [0.35, 1.08, 2.8, 4.6, 5.9], "RPBE": [0.43, 1.15, 2.1, 4.0, 5.3], "bonds_at_the_saddle": "C–H 1.63 Å", "log10_prefactor": 14.1}, {"step": "CCH2CHC* → CCHCHC* + H*", "rev-vdW-DF2": [-0.14, 0.8, 5.8, 7.1, 8.0], "r²SCAN+rVV10": [-0.23, 0.75, 6.4, 7.6, 8.4], "optB88-vdW": [-0.08, 0.9, 4.8, 6.2, 7.3], "RPBE": [-0.02, 0.93, 4.5, 6.0, 7.0], "bonds_at_the_saddle": "C–H 1.47 Å", "log10_prefactor": 14.1}, {"step": "CHCHCHC* → CCHCHC* + H*", "rev-vdW-DF2": [-0.28, 0.32, 11.0, 11.4, 11.7], "r²SCAN+rVV10": [-0.36, 0.27, 11.6, 11.9, 12.1], "optB88-vdW": [-0.21, 0.43, 9.9, 10.5, 11.0], "RPBE": [-0.22, 0.39, 10.3, 10.8, 11.2], "bonds_at_the_saddle": "C–H 1.46 Å", "log10_prefactor": 14.3}, {"step": "CCHCHC* → CHCHC* + C*", "times": "3", "rev-vdW-DF2": [0.53, 1.65, -3.9, -0.9, 1.2], "r²SCAN+rVV10": [0.42, 1.69, -4.3, -1.3, 0.9], "optB88-vdW": [0.54, 1.65, -4.0, -0.9, 1.2], "RPBE": [0.57, 1.69, -4.3, -1.2, 0.9], "bonds_at_the_saddle": "C–C 2.13 Å", "log10_prefactor": 13.6}, {"step": "CHCHC* → CHC* + CH*", "times": "3", "rev-vdW-DF2": [0.0, 1.27, 0.6, 2.9, 4.5], "r²SCAN+rVV10": [-0.08, 1.32, 0.2, 2.5, 4.1], "optB88-vdW": [0.05, 1.3, 0.4, 2.7, 4.3], "RPBE": [0.01, 1.29, 0.5, 2.8, 4.4], "bonds_at_the_saddle": "C–C 2.00 Å", "log10_prefactor": 14.1}, {"step": "CHC* + H* → CH2C*", "times": "3", "rev-vdW-DF2": [-0.66, 0.78, 5.0, 6.4, 7.3], "r²SCAN+rVV10": [-0.58, 0.89, 3.8, 5.4, 6.5], "optB88-vdW": [-0.72, 0.78, 4.9, 6.3, 7.3], "RPBE": [-0.75, 0.8, 4.7, 6.1, 7.1], "bonds_at_the_saddle": "C–H 1.60 Å", "log10_prefactor": 13.2}, {"step": "CH2C* + H* → CH2CH*", "times": "3", "rev-vdW-DF2": [0.45, 0.62, 6.2, 7.3, 8.1], "r²SCAN+rVV10": [0.6, 0.64, 5.5, 6.8, 7.7], "optB88-vdW": [0.39, 0.65, 6.0, 7.1, 8.0], "RPBE": [0.42, 0.62, 6.3, 7.4, 8.2], "bonds_at_the_saddle": "C–H 1.39 Å", "log10_prefactor": 12.8}, {"step": "C* + H* → CH*", "times": "5", "rev-vdW-DF2": [-0.47, 0.63, 6.5, 7.6, 8.4], "r²SCAN+rVV10": [-0.37, 0.68, 6.0, 7.2, 8.1], "optB88-vdW": [-0.5, 0.66, 6.2, 7.3, 8.2], "RPBE": [-0.54, 0.62, 6.6, 7.7, 8.5], "bonds_at_the_saddle": "C–H 1.53 Å", "log10_prefactor": 13.2}, {"step": "2 CH* → C2H2*", "times": "4", "rev-vdW-DF2": [0.63, 1.26, -0.6, 1.8, 3.5], "r²SCAN+rVV10": [0.71, 1.31, -1.2, 1.3, 3.0], "optB88-vdW": [0.56, 1.23, -0.3, 2.0, 3.6], "RPBE": [0.58, 1.23, -0.3, 2.0, 3.6], "bonds_at_the_saddle": "C–C 2.33 Å", "log10_prefactor": 12.9}, {"step": "C2H2* + H* → CH2CH*", "times": "4", "rev-vdW-DF2": [0.35, 0.67, 5.7, 6.9, 7.8], "r²SCAN+rVV10": [0.48, 0.69, 5.4, 6.7, 7.6], "optB88-vdW": [0.29, 0.71, 5.3, 6.6, 7.5], "RPBE": [0.29, 0.67, 5.7, 6.9, 7.8], "bonds_at_the_saddle": "C–H 1.37 Å", "log10_prefactor": 12.8}, {"step": "CH2CH* + H* → C2H4*", "times": "7", "rev-vdW-DF2": [0.17, 0.45, 8.0, 8.8, 9.4], "r²SCAN+rVV10": [0.25, 0.45, 8.0, 8.8, 9.4], "optB88-vdW": [0.08, 0.48, 7.6, 8.5, 9.2], "RPBE": [0.06, 0.45, 8.0, 8.8, 9.4], "bonds_at_the_saddle": "C–H 1.48 Å", "log10_prefactor": 12.7}, {"step": "C2H4* → C2H4(g)", "times": "7", "rev-vdW-DF2": [1.39, 1.39, 2.7, 5.1, 6.8], "r²SCAN+rVV10": [1.6, 1.6, 0.4, 3.2, 5.2], "optB88-vdW": [1.35, 1.35, 3.1, 5.5, 7.1], "RPBE": [0.61, 0.61, 11.0, 12.0, 12.7], "log10_prefactor": 17.3}, {"step": "Ir* → Ir(s)", "reaction_energy_eV": {"rev-vdW-DF2": -1.83, "r²SCAN+rVV10": -1.93, "optB88-vdW": -1.73, "RPBE": -1.72}}]}, {"dose": "CH3OH", "sum": "9/4 CH3OH(g) → 9/4 CO(g) + 9 H*", "steps": [{"step": "CH3OH(g) → CH3OH*", "times": "9/4", "rev-vdW-DF2": [-0.71, 0.0, 5.2, 5.1, 5.1], "r²SCAN+rVV10": [-0.9, 0.0, 5.2, 5.1, 5.1], "optB88-vdW": [-0.73, 0.0, 5.2, 5.1, 5.1], "RPBE": [-0.04, 0.0, 1.5, 1.7, 1.8]}, {"step": "CH3OH* → CH2OH* + H*", "times": "9/4", "rev-vdW-DF2": [-0.22, 0.72, 6.8, 7.9, 8.7], "r²SCAN+rVV10": [-0.32, 0.75, 6.5, 7.7, 8.5], "optB88-vdW": [-0.16, 0.81, 5.9, 7.1, 8.1], "RPBE": [-0.01, 0.75, 6.5, 7.7, 8.5], "bonds_at_the_saddle": "C–H 1.53 Å", "log10_prefactor": 14.3}, {"step": "CH2OH* → CHOH* + H*", "times": "9/4", "rev-vdW-DF2": [0.43, 9.5, 10.1, 10.5], "r²SCAN+rVV10": [-0.33, 0.36, 10.2, 10.7, 11.0], "optB88-vdW": [-0.29, 0.54, 8.3, 9.1, 9.6], "RPBE": [-0.43, 0.51, 8.6, 9.3, 9.9], "bonds_at_the_saddle": "C–H 1.40 Å", "log10_prefactor": 13.8}, {"step": "CHOH* → HCO* + H*", "times": "9/4", "rev-vdW-DF2": [-0.3, 0.39, 10.2, 10.6, 11.0], "r²SCAN+rVV10": [-0.4, 0.44, 9.7, 10.2, 10.6], "optB88-vdW": [-0.29, 0.4, 10.1, 10.6, 10.9], "RPBE": [-0.14, 0.45, 9.6, 10.1, 10.5], "bonds_at_the_saddle": "O–H 1.40 Å", "log10_prefactor": 14.1}, {"step": "HCO* → CO* + H*", "times": "9/4", "rev-vdW-DF2": [-1.07, 0.51, 8.8, 9.6, 10.2], "r²SCAN+rVV10": [-1.16, 0.61, 7.7, 8.8, 9.5], "optB88-vdW": [-1.07, 0.5, 8.9, 9.7, 10.3], "RPBE": [-1.24, 0.36, 10.4, 10.9, 11.3], "bonds_at_the_saddle": "C–H 1.18 Å", "log10_prefactor": 14.1}, {"step": "CO* → CO(g)", "times": "9/4", "rev-vdW-DF2": [2.18, 2.18, -6.5, -2.7, 0.0], "r²SCAN+rVV10": [2.43, 2.43, -9.2, -4.8, -1.8], "optB88-vdW": [2.13, 2.13, -6.0, -2.3, 0.4], "RPBE": [1.8, 1.8, -2.5, 0.7, 2.9], "log10_prefactor": 16.5}]}]}, "competing_reactions": {"fastest_steps_of_each_reactant_and_ligand": {"Ir(MeCp)(cod)*": [{"step": "Ir(MeCp)(cod)* → Ir(cyclo[CCH2CH2CHCHCH2CH2CH])(MeCp)* + H*", "values": "as above"}, {"step": "Ir(MeCp)(cod)* → Ir(cyclo[C(CH2)CHCHCHCH])(cod)* + H*", "rev-vdW-DF2": [-2.85, 0.61, 6.8, 7.9, 8.7], "r²SCAN+rVV10": [-3.22, 0.57, 7.2, 8.2, 8.9], "optB88-vdW": [-2.68, 0.7, 5.8, 7.1, 8.0], "RPBE": [-1.47, 0.61, 6.7, 7.9, 8.6], "bonds_at_the_saddle": "C–H 1.43 Å", "log10_prefactor": 13.2}, {"step": "Ir(MeCp)(cod)* → Ir(MeCp)(cod)(g)", "rev-vdW-DF2": [1.29, 1.29, 4.1, 6.5, 8.2], "r²SCAN+rVV10": [1.65, 1.65, 0.3, 3.4, 5.6], "optB88-vdW": [1.37, 1.37, 3.3, 5.9, 7.6], "RPBE": [-0.44, 0.0, 13.0, 13.1, 13.1], "log10_prefactor": 17.9}], "CH3OH*": [{"step": "CH3OH* → CH3OH(g)", "rev-vdW-DF2": [0.71, 0.71, 9.6, 10.7, 11.4], "r²SCAN+rVV10": [0.9, 0.9, 7.5, 9.0, 10.0], "optB88-vdW": [0.73, 0.73, 9.4, 10.5, 11.3], "RPBE": [0.04, 0.04, 13.0, 13.1, 13.1], "log10_prefactor": 16.9}, {"step": "CH3OH* → CH2OH* + H*", "values": "as above"}, {"step": "CH3OH* → CH3O* + H*", "rev-vdW-DF2": [0.16, 0.7, 6.9, 7.8, 8.5], "r²SCAN+rVV10": [0.09, 0.77, 6.2, 7.2, 8.0], "optB88-vdW": [0.17, 0.73, 6.6, 7.6, 8.3], "RPBE": [0.36, 0.81, 5.7, 6.9, 7.7], "bonds_at_the_saddle": "O–H 1.46 Å", "log10_prefactor": 14.0}], "(MeCp)*": [{"step": "(MeCp)* → cyclo[C(CH2)CHCHCHCH]* + H*", "rev-vdW-DF2": [-0.49, 0.51, 9.1, 9.9, 10.4], "r²SCAN+rVV10": [-0.62, 0.43, 9.9, 10.5, 11.0], "optB88-vdW": [-0.43, 0.61, 8.0, 9.0, 9.6], "RPBE": [-0.32, 0.66, 7.5, 8.5, 9.3], "bonds_at_the_saddle": "C–H 1.38 Å", "log10_prefactor": 14.3}], "cod*": [{"step": "cod* → cyclo[CCH2CH2CHCHCH2CH2CH]* + H*", "rev-vdW-DF2": [-0.43, 0.13, 12.6, 12.6, 12.6], "r²SCAN+rVV10": [-0.46, 0.09, 13.0, 12.9, 12.9], "optB88-vdW": [-0.35, 0.25, 11.3, 11.5, 11.7], "RPBE": [-0.35, 0.22, 11.5, 11.8, 11.9], "bonds_at_the_saddle": "C–H 1.46 Å", "log10_prefactor": 13.7}, {"step": "cod* → cod(g)", "rev-vdW-DF2": [2.07, 2.07, -2.9, 0.9, 3.6], "r²SCAN+rVV10": [2.54, 2.54, -7.9, -3.2, 0.1], "optB88-vdW": [1.95, 1.95, -1.6, 2.0, 4.5], "RPBE": [-0.05, 0.0, 13.0, 13.1, 13.1], "log10_prefactor": 19.2}]}, "the_precursor_alone": {"about": "One dose and purge of the precursor on the clean face at 400 °C, in rev-vdW-DF2's simulation.", "gases_given_off_less_taken_up_per_nm2": {"H2(g)": 7.5, "Ir(MeCp)(cod)(g)": -1.3, "cyclo[C(CH2)CHCHCHCH](g)": 0.049}, "left_on_each_nm2": {"CCHCHC*": 2.9, "CCHCHCHC*": 1.3}, "one_of_its_routes": "Ir(MeCp)(cod)(g) → Ir(s) + CCHCHCHC* + 9/4 CCHCHC* + 23/4 H2(g)", "steps": [{"step": "Ir(MeCp)(cod)(g) → Ir(MeCp)(cod)*", "values": "as above"}, {"step": "Ir(MeCp)(cod)* → Ir(cyclo[CCH2CH2CHCHCH2CH2CH])(MeCp)* + H*", "values": "as above"}, {"step": "Ir(cyclo[CCH2CH2CHCHCH2CH2CH])(MeCp)* → Ir(MeCp)* + cyclo[CCH2CH2CHCHCH2CH2CH]*", "values": "as above"}, {"step": "cyclo[CCH2CH2CHCHCH2CH2CH]* → cyclo[CCH2CH2CHCCH2CH2CH]* + H*", "values": "as above"}, {"step": "cyclo[CCH2CH2CHCCH2CH2CH]* → cyclo[CCH2CH2CHCCHCH2CH]* + H*", "values": "as above"}, {"step": "cyclo[CCH2CH2CHCCHCH2CH]* → cyclo[CCCH2CH2CCHCH2CH]* + H*", "values": "as above"}, {"step": "cyclo[CCCH2CH2CCHCH2CH]* → cyclo[CCCH2CH2CCCH2CH]* + H*", "values": "as above"}, {"step": "cyclo[CCCH2CH2CCCH2CH]* → CCH2CH2CCCH2CHC*", "values": "as above"}, {"step": "CCH2CH2CCCH2CHC* → CCH2CH2CCCHCHC* + H*", "values": "as above"}, {"step": "CCH2CH2CCCHCHC* → CCH2CH2C* + CCHCHC*", "values": "as above"}, {"step": "Ir(MeCp)* → Ir(cyclo[C(CH2)CHCHCHCH])* + H*", "values": "as above"}, {"step": "Ir(cyclo[C(CH2)CHCHCHCH])* → Ir* + cyclo[C(CH2)CHCHCHCH]*", "values": "as above"}, {"step": "cyclo[C(CH2)CHCHCHCH]* → cyclo[C(CH)CHCHCHCH]* + H*", "values": "as above"}, {"step": "cyclo[C(CH)CHCHCHCH]* → cyclo[C(C)CHCHCHCH]* + H*", "values": "as above"}, {"step": "cyclo[C(C)CHCHCHCH]* → cyclo[C(C)CCHCHCH]* + H*", "values": "as above"}, {"step": "cyclo[C(C)CCHCHCH]* → CCHCHCHCC*", "values": "as above"}, {"step": "CCHCHCHCC* → CCHCHCHC* + C*", "values": "as above"}, {"step": "CCH2CH2C* → CCH2CHC* + H*", "values": "as above"}, {"step": "CCH2CHC* → CCHCHC* + H*", "values": "as above"}, {"step": "C* + H* → CH*", "times": "1/2", "values": "as above"}, {"step": "CH* + C* → CHC*", "times": "1/4", "rev-vdW-DF2": [0.72, 1.44, -2.3, 0.4, 2.3], "r²SCAN+rVV10": [0.79, 1.53, -3.2, -0.4, 1.6], "optB88-vdW": [0.68, 1.41, -2.0, 0.6, 2.5], "RPBE": [0.65, 1.41, -2.0, 0.7, 2.5], "bonds_at_the_saddle": "C–C 2.29 Å", "log10_prefactor": 13.0}, {"step": "CHC* + CH* → CHCHC*", "times": "1/4", "rev-vdW-DF2": [0.0, 1.27, -0.5, 1.8, 3.4], "r²SCAN+rVV10": [0.08, 1.4, -1.9, 0.7, 2.5], "optB88-vdW": [-0.05, 1.25, -0.3, 2.0, 3.6], "RPBE": [-0.01, 1.27, -0.6, 1.8, 3.4], "bonds_at_the_saddle": "C–C 2.00 Å", "log10_prefactor": 13.0}, {"step": "CHCHC* + C* → CCHCHC*", "times": "1/4", "rev-vdW-DF2": [-0.53, 1.12, 1.2, 3.2, 4.7], "r²SCAN+rVV10": [-0.42, 1.27, -0.4, 1.9, 3.6], "optB88-vdW": [-0.54, 1.12, 1.2, 3.3, 4.7], "RPBE": [-0.57, 1.12, 1.2, 3.3, 4.7], "bonds_at_the_saddle": "C–C 2.13 Å", "log10_prefactor": 13.1}, {"step": "2 H* → H2*", "times": "23/4", "rev-vdW-DF2": [0.96, 1.01, 4.0, 6.0, 7.3], "r²SCAN+rVV10": [1.18, 1.19, 2.2, 4.4, 6.0], "optB88-vdW": [0.88, 0.95, 4.7, 6.5, 7.8], "RPBE": [0.77, 0.93, 4.9, 6.7, 7.9], "bonds_at_the_saddle": "H–H 0.76 Å", "log10_prefactor": 14.9}, {"step": "H2* → H2(g)", "times": "23/4", "rev-vdW-DF2": [0.05, 0.05, 11.1, 11.0, 11.0], "r²SCAN+rVV10": [0.06, 0.06, 11.0, 10.9, 10.9], "optB88-vdW": [0.06, 0.06, 11.0, 10.9, 10.9], "RPBE": [-0.02, 0.0, 11.8, 11.6, 11.5], "log10_prefactor": 11.4}, {"step": "Ir* → Ir(s)", "values": "as above"}]}, "by_thermodynamics": {"about": "Each reactant's most favourable overall reaction by itself or with the film, whatever its rate, among the calculated solids and this network's gases, by rev-vdW-DF2's free energy at 300 °C.", "Ir(MeCp)(cod)": {"reaction": "Ir(MeCp)(cod)(g) → Ir(s) + 37/4 C(s) + 19/4 CH4(g)", "electronic energy, and free energy at 200, 300 and 400 °C with each gas at 1 bar, in eV": {"rev-vdW-DF2": [-5.68, -8.34, -8.84, -9.31], "r²SCAN+rVV10": [-5.86, -8.53, -9.02, -9.5], "optB88-vdW": [-5.87, -8.53, -9.03, -9.5], "RPBE": [-5.0, -7.67, -8.16, -8.64]}, "agreement": "The functionals agree on the sign at 300 °C, where they differ by up to 0.87 eV, or 10% of its mean size."}, "CH3OH": {"reaction": "CH3OH(g) → 1/4 CO2(g) + 3/4 CH4(g) + 1/2 H2O(g)", "electronic energy, and free energy at 200, 300 and 400 °C with each gas at 1 bar, in eV": {"rev-vdW-DF2": [-0.68, -0.99, -1.04, -1.09], "r²SCAN+rVV10": [-0.7, -1.01, -1.06, -1.11], "optB88-vdW": [-0.68, -0.99, -1.04, -1.1], "RPBE": [-0.78, -1.09, -1.15, -1.2]}, "agreement": "The functionals agree on the sign at 300 °C, where they differ by up to 0.11 eV, or 10% of its mean size."}}, "decomposition_in_the_gas": {"method": "Single points in Gaussian bases in our DFT code, on PBE0-D3(BJ) structures, for the single steps that a search with the learned potential OrbMol-v2 found likeliest. Saddles have transition-state theory's rates, and bonds that break without one a ceiling, from rejoining at every collision. The rates are for 10 Pa of the vapour in 100 Pa of N2, and are forward ones alone, so less is lost where the products rejoin. Surfaces, chains and routes of several steps aren't counted, and can be far faster. Against 5 measured rates of silanes' and aluminium alkyls' eliminations at high pressure, the rates were off by a mean factor of 18.1 in ωB97M-V, 19.8 in PBE0-D3(BJ) and 86.0 in r²SCAN-D4. As free-energy barriers, in ωB97M-V, 8 differences between them of over 0.2 eV (0.68 on average) were 29% off, and 100% had the right sign. So ωB97M-V missed our pass mark (tenfold, with differences under 50% off and 85% right in sign). No transition metal's rate was checked, nor the slowing at low pressure. These rates aren't in the simulation.", "Ir(MeCp)(cod)": {"fastest_at_400_°C": "Ir(MeCp)(cod) → Ir(cyclo[CH2CH2CHCHCH2CHCHCH])(MeCp) + H", "doubts": ["A cyclic diene can pass its hydrogens to the metal and on to another ligand, or lose them as H2, in several steps, which the total lacks."], "log10 of a ceiling on the calculated channels' forward rate per second at 200, 300 and 400 °C": {"ωB97M-V": [-23.8, -17.2, -12.4], "PBE0-D3(BJ)": [-21.4, -15.3, -10.9], "r²SCAN-D4": [-20.0, -14.2, -10.0], "ωB97M(2)": [-23.6, -16.8, -12.2]}}, "CH3OH": {"fastest_at_400_°C": "CH3OH → CH3 + OH", "log10 of a ceiling on the calculated channels' forward rate per second at 200, 300 and 400 °C": {"ωB97M-V": [-27.2, -20.1, -15.0], "PBE0-D3(BJ)": [-26.3, -19.3, -14.4], "r²SCAN-D4": [-24.5, -17.9, -13.2], "ωB97M(2)": [-27.5, -20.3, -15.2], "CCSD(T)": [-26.8, -19.7, -14.8]}}}}, "simulated_growth": {"about": "Simulated every 25 °C. Growth is the metal's atoms a nm² in the last cycle, and counts from 0.15. It's unlimited, as in chemical vapour deposition, if it's over 30 or if a dose of the precursor by itself still deposits over a quarter as much after 200 to 1,900 s of it, on the shared steps, which lack any traps or routes that this cycle's add. That deposit may then still be changing, by tenfold or more. What one reactant deposits otherwise is named at about that share, and etching is a net loss of the metal. Such rates assume an endless supply of gas. Self-limited growth needn't be saturated, since the cycle may clear the residues that stop a reactant by itself. A window is where growth is self-limited, the metal's share of the deposit is within 9 at.% of the film's, the precursor doesn't go on depositing with its residues, and no foreign solid is named. One is named only if it's favoured at the end of every dose (in unlimited growth, of the precursor's), among the elements and the incomplete set of compounds, nearly all binary, that were calculated. The face also has to hold over one atom a nm² of each of its foreign elements, even if only in whole ligands, so a solid may be favoured within a window too. Of several, the one that gains most for each of its atoms is named, though another may be more stable. All four functionals put every checked deposition from a halide, a carbonyl or RuO4 too far uphill, by about half of its enthalpy's mean size, so a lack of growth, or etching, may be false even where they agree.", "doubt": "The precursor's carbon has no sink in the model's main runs, so any that stays shuts the face, and limits the growth by assumption. A lack of deposition by the precursor alone, or a window's upper end, is therefore no sign that it's stable. In the other limit, if its carbon can also become graphite with no barrier, which may be too easy, the precursor alone first goes on depositing at 400 °C in rev-vdW-DF2. Only bare C atoms and chains become graphite, so any other fragments can jam the face, and delay that by over 100 K.", "rev-vdW-DF2": {"outcomes": {"50 to 650 °C": "no growth of Ir, with solid C favoured"}, "°C": [100, 150, 200, 250, 300, 350, 400], "Ir in a cycle": [0, 0, 0, 0, 0, 0, 0], "Ir from the precursor alone, with no sink for its carbon": [0, 0, 0, 0.013, 0, 0, 0], "Ir from the precursor alone, if its residues can form solids, and its carbon graphite, with no barrier": [0, 0, 0, 0.013, 0, 0, 0.7], "C left in broken ligands by its first dose": [12, 12, 12, 12, 15, 18, 18], "at_400_°C_where_the_cycles_give_no_growth": {"left_on_each_nm2": {"CCHCHC*": 3.0, "CCHCHCHC*": 1.3}}}, "r²SCAN+rVV10": {"outcomes": {"50 to 650 °C": "no growth of Ir, with solid C favoured"}, "°C": [100, 150, 200, 250, 300, 350, 400], "Ir in a cycle": [0, 0, 0, 0, 0, 0, 0], "Ir from the precursor alone, with no sink for its carbon": [0, 0, 0, 0, 0, 0, 0], "Ir from the precursor alone, if its residues can form solids, and its carbon graphite, with no barrier": [0, 0, 0, 0.005, 0, 0, 0.67], "C left in broken ligands by its first dose": [12, 12, 12, 12, 13, 18, 18], "at_400_°C_where_the_cycles_give_no_growth": {"left_on_each_nm2": {"CCHCHC*": 2.9, "CCHCHCHC*": 1.3, "O*": 0.15}}}, "optB88-vdW": {"outcomes": {"50 to 650 °C": "no growth of Ir, with solid C favoured"}, "°C": [100, 150, 200, 250, 300, 350, 400], "Ir in a cycle": [0, 0, 0, 0, 0, 0, 0], "Ir from the precursor alone, with no sink for its carbon": [0, 0, 0, 0.015, 0, 0, 0], "Ir from the precursor alone, if its residues can form solids, and its carbon graphite, with no barrier": [0, 0, 0, 0.017, 0, 0, 0], "C left in broken ligands by its first dose": [12, 12, 12, 13, 19, 20, 20], "at_400_°C_where_the_cycles_give_no_growth": {"left_on_each_nm2": {"CCHCHC*": 2.3, "CCHCHCHC*": 1.4, "CCH2CH2CCCHCHC*": 0.43}}}, "RPBE": {"outcomes": {"50 to 650 °C": "no growth of Ir"}, "°C": [100, 150, 200, 250, 300, 350, 400], "Ir in a cycle": [0, 0, 0, 0, 0, 0, 0], "Ir from the precursor alone, with no sink for its carbon": [0, 0, 0, 0, 0, 0, 0], "Ir from the precursor alone, if its residues can form solids, and its carbon graphite, with no barrier": [0, 0, 0, 0, 0, 0, 0], "C left in broken ligands by its first dose": [0, 0, 0, 0, 0, 0, 0], "at_400_°C_where_the_cycles_give_no_growth": {"left_on_each_nm2": {"C*": 0.7, "O*": 0.12}, "most_limiting_step": "None was found within a few cycles, but making OH* + C* → COH* ten times faster both ways helps later. Over the last 20 of 200 more cycles the mean growth is 1.9e-08 with that haste, and 1.2e-08 without. No other step was followed so long."}}, "rev-vdW-DF2, if every adsorbate crowds every other": {"50 to 650 °C": "no growth of Ir, with solid C favoured"}}, "one_simulated_cycle": {"about": "Cycle 100 of rev-vdW-DF2's simulation at 400 °C, on each nm². Only the largest amounts are given.", "doses": [{"dose": "Ir(MeCp)(cod)", "gases_given_off_less_taken_up": {}, "left_after_its_purge": {"CCHCHC*": 3.0, "CCHCHCHC*": 1.3}}, {"dose": "CH3OH", "gases_given_off_less_taken_up": {}, "left_after_its_purge": {"CCHCHC*": 3.0, "CCHCHCHC*": 1.3}}]}, "simulated_window_up_to_400_°C": {"rev-vdW-DF2": "none", "r²SCAN+rVV10": "none", "optB88-vdW": "none", "RPBE": "none", "agreement": "No functional has one.", "rev-vdW-DF2, if every adsorbate crowds every other": "none"}}